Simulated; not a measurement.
{"formula": "Y5Rh4Ga", "space_group": "P4/mmm", "property": "plasma frequency and Fermi velocity", "method": {"name": "r²SCAN", "program": "The DFT code and BoltzTraP2 26.3.1", "known_error": "In our tests on 28 metals, its plasma frequencies missed the measured ones by 13% in the median and were mostly too high, most of all in the magnets Fe and FeSn, at 1.7 and 2.6 times the measured."}, "notes": ["BoltzTraP2 interpolated the bands from 675 irreducible k-points. The sums over the Fermi surface are at 300 K, without spin–orbit coupling. The plasma frequency is Drude's, unscreened. All electrons are taken to have one mean free path λ, which isn't calculated. Correlations that make electrons heavier are left out."], "values": {"plasma_frequency_eV": 3.84, "rms_fermi_velocity_1e5_m_per_s": 4.97, "resistivity_times_mean_free_path_1e-16_ohm_m2": 18.3, "lowest_plasma_frequency_eV": 3.76, "highest_plasma_frequency_eV": 3.98, "resistivity_times_mean_free_path_along_best_axis_1e-16_ohm_m2": 17.9, "resistivity_times_mean_free_path_along_worst_axis_1e-16_ohm_m2": 19.1}, "structure": {"cell": {"a": 3.449, "c": 17.249}, "sites": [["Y", "1a", 0, 0, 0], ["Y", "2g", 0, 0, 0.196], ["Y", "2g", 0, 0, 0.3913], ["Rh", "2h", 0.5, 0.5, 0.0982], ["Rh", "2h", 0.5, 0.5, 0.2954], ["Ga", "1d", 0.5, 0.5, 0.5]], "relaxed_in": "r²SCAN", "starting_structure": "a calculated one from the Alexandria database"}, "ground_state": {"method": "r²SCAN", "program": "dft", "energy_above_hull_meV_per_atom": 25, "magnetic_order": "none"}, "notes_on_the_results": {"notes": ["The plasma frequency is 3.76 eV in the ab plane and 3.98 along c, with a root mean square of 3.84. On their own k-mesh, these sums have 0.47 states per eV and atom at the Fermi level.", "The resistivity times λ is 17.9 × 10⁻¹⁶ Ω m² in the ab plane and 19.1 along c, with a harmonic mean of 18.3."]}, "run_times": {"this_property": ["r²SCAN single point with band energies (10 atoms, 256 k-points, bands at 56 k-points): 21 s on 4 vCPUs (AMD EPYC).", "r²SCAN single point with band energies, 6 runs (10 atoms, 256 k-points): from 11 s (bands at 126 k-points) to 20 s (bands at 675 k-points) on 16 vCPUs (AMD EPYC), summing to 90 s.", "BoltzTraP2, band interpolation and Boltzmann transport, 4 runs (10 atoms, 10 bands): from 7 s (56 irreducible k-points) to 14 s (675 irreducible k-points) on 4 vCPUs (AMD EPYC), summing to 40 s.", "Together these used 28 vCPU-minutes."]}}